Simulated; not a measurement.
{"material": "I4/mcm Nb₅Si₃(110) on Pm-3m FeNi₃(100)", "family": "joints between two conductors", "design": {"substrate": "FeNi3", "film": "Nb5Si3", "fit": 1}, "method": "One abrupt interface between two stoichiometric slabs in vacuum, at 0 K, with the film strained to the substrate. Indices are on the axes of each space group's standard setting. Each crystal was relaxed beforehand in r²SCAN+rVV10 in VASP. The learned potential PET-MAD ranked its faces and endings, and with D3 chose the arrangement, and but for magnetic metals and some other magnets set the film's thinning and inner displacements and each slab's far face, which DFT holds as they are. r²SCAN+rVV10 in our DFT code (PAW, 480 eV, dipole correction) relaxed up to 6 Å on each side of the interface, and the same atoms of each slab alone, for up to three pairs of endings. The values are those of the pair with the highest work of separation less the cost of its two cuts, which is the potential's less what the bare slabs gain in DFT.", "check_against_measurements": {"summary": "The works were compared with published values for 30 pairs. The 6 pairs of solid elements, whose values rest on estimated surface energies, were 0.27 J/m² off (root mean square), but the 24 of a metal on a carbide, nitride or boride, mostly measured as liquid drops and then raised by 28% (the median by which the solid metals' calculated surface energies exceed their liquids' measured surface tensions), were 1.3 J/m² too high on average, and their differences hardly beat predicting none (1.15 against 1.26 J/m²). The work functions of 41 faces, nearly all of elements, were 0.31 eV off, and 0.11 eV too low on average. Works between other compounds, and the distance, are unchecked. About a fifth of the library was added after this comparison: most of its magnets, ordered alloys and semimetals, every crystal of over 24 atoms, and those with Pr, Nd or a noble gas.", "properties": {"work of separation": {"bar": "missed, with an error in a change of 1.18 J/m², against a bar of 0.45 and 1.44 for predicting no change", "least_change_taken_as_resolved": "1.45 J/m²"}, "contact potential": {"bar": "missed, with an error in a change of 0.41 eV, against a bar of 0.30 and 0.82 for predicting no change", "least_change_taken_as_resolved": "0.45 eV"}}}, "warnings": ["Nothing tests how far the two crystals would react in time, or whether this interface could be grown. Other faces, endings or oxygen contents can give very different values."], "caution": "Some of these results are doubtful; see the notes after them.", "substrate": {"formula": "FeNi3", "space_group": "Pm-3m", "lattice_lengths_A": [3.505, 3.505, 3.505], "face": "(100)", "cells_in_the_ending": 1, "outer_planes_before_relaxing": "FeNi, Ni₂ at 1.8 Å", "on_the_relaxed_bare_face": "each element's outermost atom lies at a depth of 0.0 Å for Fe and 0.1 Å for Ni", "bare_work_function_eV": 4.88}, "film": {"formula": "Nb5Si3", "space_group": "I4/mcm", "lattice_lengths_A": [10.031, 10.031, 5.051], "face": "(110)", "cells_in_the_ending": 1, "outer_planes_before_relaxing": "Nb₂Si₂, Nb₂ at 1.5 Å, Nb₂Si at 2.5 Å", "on_the_relaxed_bare_face": "each element's outermost atom lies at a depth of 0.0 Å for Si and 0.0 Å for Nb", "note": "The lattice lengths are the unstrained crystal's, and the bare levels the strained film's.", "bare_work_function_eV": 4.42}, "fit": "1 cell of Nb₅Si₃(110) on 3 of FeNi₃(100), with [001] along [011], in 36.8 Å² and 80 atoms; the film is strained by +4.8% and −1.9% in the plane and −0.6% along its normal", "values": {"work_of_separation_J_per_m2": 4.23, "shortest_distance_across_A": 2.25, "contact_potential_eV": -0.46}, "standard_errors": {"work_of_separation_J_per_m2": 0.04, "contact_potential_eV": 0.21, "shortest_distance_across_A": 0.15}, "definitions": {"work_of_separation_J_per_m2": "The energy to part the interface into two relaxed slabs, with the film still strained.", "shortest_distance_across_A": "The shortest distance between an atom of the substrate and one of the film.", "contact_potential_eV": "The film's work function less the substrate's, on the bare faces that join.", "standard_errors": "Rough allowances for tied endings, a field in a slab, charge in r²SCAN's bands or a semimetal's gap on the k-mesh. They aren't statistical, and leave out the method's own error."}, "search": ["the learned potential PET-MAD, with D3's dispersion, relaxed 48 placings of 6 pairs of endings, and has a work of separation of 5.15 J/m² for this one", "FeNi₃ ends, before relaxing and in one cell of its face, in FeNi, Ni₂ at 1.8 Å", "Nb₅Si₃ ends, before relaxing and in one cell of its face, in Nb₂Si₂, Nb₂ at 1.5 Å, Nb₂Si at 2.5 Å", "the potential has no spin, and was given Cr in place of Fe", "in the search, ferromagnetic FeNi₃ kept its bulk's structure throughout"], "other_endings": ["in the same DFT with Nb₅Si₃ ending in Nb₂, Nb₂Si at 1.0 Å, Si₂ at 2.1 Å, which ranks 0.08 J/m² behind: contact potential −0.89 eV and work of separation 4.15 J/m², with a bare work function of 3.99 eV for Nb₅Si₃ and Nb–Ni nearest across (its joined cell's furthest atom, of Si, moved 0.49 Å)", "in the same DFT with Nb₅Si₃ ending in Si₂, Nb₂Si at 1.1 Å, Nb₂ at 2.1 Å, which ranks 0.10 J/m² behind: contact potential −0.06 eV and work of separation 4.25 J/m², with a bare work function of 4.81 eV for Nb₅Si₃ and Si–Ni nearest across (its joined cell's furthest atom, of Fe, moved 0.17 Å)", "another pair of endings ties with the first, in this ranking or in the potential's alone, so its values could have come first"], "bonding": "shortest distance across 2.25 Å (Si–Ni, the film's atom first); contacts within 1.17 times their covalent radii and 0.7 Å of both atoms' shortest: Si–Ni 8.1 per nm² at 2.25–2.31 Å, Si–Fe 8.1 per nm² at 2.38–2.47 Å, Nb–Ni 13.6 per nm² at 2.63–3.25 Å, Nb–Fe 13.6 per nm² at 2.70–3.26 Å", "structure": {"cell_A": [[3.505, 3.505, 0.0], [-7.009, 3.505, 0.0], [0.0, 0.0, 40.32]], "symbols": "Ni Ni Fe Ni Ni Ni Fe Ni Ni Ni Fe Ni Ni Ni Fe Ni Ni Ni Fe Ni Ni Ni Fe Ni Ni Ni Fe Ni Ni Ni Fe Ni Ni Ni Fe Ni Ni Ni Fe Ni Ni Ni Fe Ni Ni Ni Fe Ni Nb Nb Si Nb Nb Si Si Nb Nb Si Nb Nb Nb Nb Si Si Nb Nb Si Nb Nb Si Si Nb Nb Si Nb Nb Nb Nb Si Si", "substrate_atoms": 48, "positions_from_the_learned_potential_A": [[-3.5, 5.26, 6.92], [-1.75, 3.5, 6.92], [-3.5, 3.5, 8.67], [-1.75, 5.26, 8.67], [-3.5, 5.26, 10.42], [-1.75, 3.5, 10.42], [-3.5, 3.5, 12.17], [-1.75, 5.26, 12.17], [-3.5, 5.26, 13.93], [-1.75, 3.5, 13.93], [-3.5, 3.5, 15.68], [-1.75, 5.26, 15.68], [-3.5, 5.26, 17.43], [-1.75, 3.5, 17.43], [-3.5, 3.5, 19.18], [-1.75, 5.26, 19.18], [-0.0, 1.75, 6.92], [-5.26, 3.5, 6.92], [0.0, 0.0, 8.67], [1.75, 1.75, 8.67], [-0.0, 1.75, 10.42], [-5.26, 3.5, 10.42], [0.0, 0.0, 12.17], [1.75, 1.75, 12.17], [-0.0, 1.75, 13.93], [-5.26, 3.5, 13.93], [0.0, 0.0, 15.68], [1.75, 1.75, 15.68], [-0.0, 1.75, 17.43], [-5.26, 3.5, 17.43], [0.0, 0.0, 19.18], [1.75, 1.75, 19.18], [-0.0, 5.26, 6.92], [1.75, 3.5, 6.92], [-0.0, 3.5, 8.67], [-1.75, 1.75, 8.67], [-0.0, 5.26, 10.42], [1.75, 3.5, 10.42], [-0.0, 3.5, 12.17], [-1.75, 1.75, 12.17], [-0.0, 5.26, 13.93], [1.75, 3.5, 13.93], [-0.0, 3.5, 15.68], [-1.75, 1.75, 15.68], [-0.0, 5.26, 17.43], [1.75, 3.5, 17.43], [-0.0, 3.5, 19.18], [-1.75, 1.75, 19.18], [-3.35, 5.95, 33.4], [0.61, 1.98, 33.4], [-1.37, 3.97, 32.85], [-2.01, 1.09, 32.38], [-4.25, 3.33, 32.37], [2.13, 2.21, 31.37], [0.38, 0.46, 31.37], [-2.45, 5.04, 30.52], [-0.3, 2.89, 30.52], [-3.13, 2.21, 30.25], [2.23, 3.86, 29.34], [-4.98, 4.07, 29.34], [-0.51, 4.84, 27.94], [-2.25, 3.09, 27.94], [-3.1, 5.69, 27.94], [0.34, 2.24, 27.94], [-5.0, 4.08, 26.51], [2.25, 3.85, 26.51], [-3.13, 2.21, 25.62], [-0.26, 2.85, 25.43], [-2.49, 5.08, 25.44], [0.38, 0.45, 24.39], [2.12, 2.22, 24.38], [-4.22, 3.32, 23.49], [-2.0, 1.13, 23.48], [-1.32, 4.02, 23.39], [0.47, 2.09, 22.22], [-3.26, 5.83, 22.2], [-2.15, 3.23, 21.13], [-0.37, 4.97, 21.18], [-4.96, 3.86, 20.96], [1.99, 3.88, 20.95]], "relaxed_positions_A": [[-3.5, 5.26, 6.92], [-1.75, 3.5, 6.92], [-3.5, 3.5, 8.67], [-1.75, 5.26, 8.67], [-3.5, 5.26, 10.42], [-1.75, 3.5, 10.42], [-3.5, 3.5, 12.17], [-1.75, 5.26, 12.17], [-3.5, 5.26, 13.93], [-1.75, 3.5, 13.93], [-3.48, 3.51, 15.73], [-1.74, 5.25, 15.68], [-3.5, 5.32, 17.39], [-1.71, 3.54, 17.49], [-3.57, 3.61, 19.0], [-1.91, 5.44, 19.23], [0.0, 1.75, 6.92], [-5.26, 3.5, 6.92], [0.0, 0.0, 8.67], [1.75, 1.75, 8.67], [0.0, 1.75, 10.42], [-5.26, 3.5, 10.42], [0.0, 0.0, 12.17], [1.75, 1.75, 12.17], [0.0, 1.75, 13.93], [-5.26, 3.5, 13.93], [0.0, 0.01, 15.63], [1.77, 1.76, 15.64], [0.04, 1.74, 17.37], [-5.28, 3.52, 17.36], [0.83, 0.79, 19.45], [2.65, 2.51, 19.71], [0.0, 5.26, 6.92], [1.75, 3.5, 6.92], [0.0, 3.5, 8.67], [-1.75, 1.75, 8.67], [0.0, 5.26, 10.42], [1.75, 3.5, 10.42], [0.0, 3.5, 12.17], [-1.75, 1.75, 12.17], [0.0, 5.26, 13.93], [1.75, 3.5, 13.93], [0.02, 3.52, 15.7], [-1.76, 1.77, 15.7], [-0.0, 5.23, 17.51], [1.8, 3.48, 17.4], [0.23, 3.32, 19.21], [-1.65, 1.7, 19.08], [-2.91, 6.3, 33.46], [1.05, 2.34, 33.46], [-0.93, 4.32, 32.91], [-1.56, 1.45, 32.43], [-3.81, 3.69, 32.43], [2.57, 2.57, 31.43], [0.82, 0.82, 31.42], [-2.0, 5.4, 30.57], [0.14, 3.25, 30.57], [-2.68, 2.57, 30.3], [2.67, 4.22, 29.39], [-4.54, 4.42, 29.39], [-0.06, 5.19, 28.0], [-1.8, 3.45, 28.0], [-2.65, 6.04, 28.0], [0.79, 2.6, 28.0], [-4.55, 4.44, 26.56], [2.69, 4.2, 26.57], [-2.68, 2.57, 25.68], [0.17, 3.21, 25.47], [-2.04, 5.44, 25.47], [0.81, 0.82, 24.42], [2.56, 2.57, 24.42], [-3.75, 3.63, 23.57], [-1.63, 1.51, 23.54], [-0.94, 4.32, 23.37], [0.9, 2.46, 22.28], [-2.8, 6.18, 22.27], [-1.81, 3.46, 21.08], [-0.06, 5.22, 21.09], [-4.39, 4.25, 21.14], [2.47, 4.36, 21.07]], "largest_force_eV_per_A": 0.058}, "notes_on_the_results": {"warnings": ["The joined cell has rearranged, moving an atom of Ni in FeNi₃ by 1.3 Å, and another search could end elsewhere."]}, "run_times": ["structure search with the learned potential PET-MAD and D3 (80 atoms): 160 s on 16 vCPUs (AMD EPYC).", "r²SCAN+rVV10 relaxation of a slab in our DFT code, 8 runs (32 to 80 atoms): 36 to 1,715 s each on 16 vCPUs (AMD EPYC).", "r²SCAN+rVV10 single point of a slab in our DFT code, 7 runs (32 to 80 atoms): 26 to 820 s each on 16 vCPUs (AMD EPYC)."]}